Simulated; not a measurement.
{"formula": "BiCoS", "space_group": "P2_13", "property": "band gap", "method": {"name": "HSE06, without phonons or spin–orbit coupling, but for the values that name the coupling", "program": "dft", "known_error": "In our tests on eight compounds of Cr, Fe, Co or Ni without moments, HSE06's gap was always wider than the measured one, by 0.5 to 2.3 eV, about as much as it lay above plain r²SCAN's."}, "notes": ["HSE06's band edges were sought on its k-mesh, at points where the ground state's bands lie at or near their edges, and where its own levels pointed to a narrower gap. So a place that symmetry doesn't fix is usually taken from those bands, and is only rough.", "The change that spin–orbit coupling makes to the gap is from HSE06 made self-consistent with it.", "Coordinates of k are in the reciprocal axes of the conventional cell."], "caution": "The crystal's structure or ground state is in some doubt; see the notes after the results.", "values": {"band_gap_eV": 0.95, "gap_type": "indirect", "valence_top_at": "near k = (0.33, 0, 0.3)", "conduction_bottom_at": "near k = (0.15, 0, 0)", "least_direct_gap_eV": 1.09, "least_direct_gap_at": "near k = (0.2, 0, 0)", "band_gap_with_spin_orbit_eV": 0.75, "least_direct_gap_with_spin_orbit_eV": 0.98}, "structure": {"cell": {"a": 5.957}, "sites": [["Bi", "4a", 0.3659, 0.3659, 0.3659], ["Co", "4a", 0.0267, 0.0267, 0.0267], ["S", "4a", 0.6227, 0.6227, 0.6227]], "relaxed_in": "r²SCAN", "starting_structure": "a calculated one from the Alexandria database"}, "ground_state": {"method": "r²SCAN", "program": "dft", "energy_above_hull_meV_per_atom": 157, "band_gap_eV": 0.44, "band_gap_with_spin_orbit_eV": 0.32, "magnetic_order": "none"}, "notes_on_the_results": {"notes": ["The coupling changes the ground state's gap by at most a third, and on average narrows its direct gaps by under a third of the least one, so the bands are taken not to be inverted by it.", "The remaining notes are on the crystal's structure and ground state.", "Another structure of this formula, one built by analogy with a form of CoSbS, in space group Pbca, lies 16 meV per atom below the crystal."]}, "run_times": {"this_property": ["HSE06 single point with band energies (12 atoms, 5×5×5 k-mesh, bands at 7 k-points): 54 s on 16 vCPUs (AMD EPYC).", "HSE06 single point (12 atoms, 5×5×5 k-mesh): 25 s on 16 vCPUs (AMD EPYC).", "HSE06+SOC single point with band energies (12 atoms, 5×5×5 k-mesh, bands at 3 k-points): 4.9 min on 32 vCPUs (AMD EPYC).", "Together these used 3.0 vCPU-hours."]}}